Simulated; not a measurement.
{"property": "adsorption energy", "adsorbate": "InMe2(dmp)", "adsorbate_name": "(3-dimethylaminopropyl)dimethylindium", "adsorbate_formula": "C7H18InN", "surface": "bare wurtzite ZnO(10-10)", "series": ["Adsorption of compounds of In on bare wurtzite ZnO(10-10), changing the ligands", "Adsorption of InMe2(dmp) on bare oxides, changing the oxide"], "definition": "The energy of the slab with one adsorbate, less those of the relaxed clean slab and the free adsorbate, so that a negative one means binding. It has no zero-point, thermal or spin–orbit term.", "method": "Plane-wave PAW DFT, with a dipole correction and Gaussian smearing of 0.01 eV, extrapolated to none. r²SCAN+rVV10 relaxed the slabs at a cutoff of 570 eV with the Γ point. rev-vdW-DF2, RPBE-D3, HSE06-D3 and ωB97M-V are self-consistent single points on those structures, at 510 eV (570 for ωB97M-V). D3 is the dftd3 library's, with zero damping for RPBE and Becke–Johnson damping for HSE06. The free adsorbate is in a box, at Γ, relaxed from a conformer that the learned potential OrbMol chose. The DFT code's cutoffs are the middle of a smooth edge, and its single points have its search for lower electronic states. The slab's runs have no spin, and that with the adsorbate was tested for a magnetic state.", "slab": "The slab was cut from the bulk crystal, with 4 bilayers, of which the lowest 2 are held. Its back is bare and relaxed. Its cell has 64 Zn and 64 O, and one adsorbate on one side, which is 0.75 per nm².", "search": "The learned potential PET-MAD with D3 and another learned potential proposed poses from 240 starts and 48 further moves. DFT took a few steps in 10 trials, and went on to relax 4. The search was for the whole molecule, and didn't look for its reactions, whose products may lie much lower. Starts were put in contact, so a barrier may lie between the gas and a structure here.", "known_errors": "Against 25 measured energies of small molecules on bare MgO, TiO₂ and ZnO, r²SCAN+rVV10 passed our check. It missed them by 0.12 eV on average (20% of their mean), always binding too strongly, and changes between like cases by 0.08 eV (23%). The other methods' errors in the energies were 9% in rev-vdW-DF2, 17% in RPBE-D3, 24% in HSE06-D3 and 19% in ωB97M-V. None of those adsorbates had In, so this case counts as unchecked. In 76 adsorptions of molecules on silicon and, less often, its oxide and nitride, mostly weak ones, the mean differences from our values corrected to CCSD(T) were 8% (0.05 eV) for r²SCAN+rVV10, 10% for rev-vdW-DF2, 12% for ωB97M-V, 15% for RPBE-D3 and 17% for HSE06-D3. In 70 random cases, two searches that were at least as thorough as this one differed by over 0.05 eV in five (by up to 1.2 eV, or about 50%), and in a sixth only one of them found a minimum with the molecule whole. So a lower structure is missed in a few per cent or more. In 25 cases, 1.3 to 2 times the area moved the energy by 0.02 eV on average (1%), and 0.19 at most. In 27 cases on nine crystalline faces, a slab half as thick again moved it by 0.01 eV on average (1%) and 0.08 at most, but on rutile TiO₂(110) the thickness moved it by up to 0.3 eV (12%).", "doubts": ["Some of these results are doubtful; see the notes after them."], "adsorption_energy_eV": {"r²SCAN+rVV10": -2.41, "rev-vdW-DF2": -1.92, "RPBE-D3": -2.38, "HSE06-D3": -2.42, "ωB97M-V": -2.4}, "agreement": "The 5 functionals agree on the sign. They span 0.50 eV, or 21% of r²SCAN+rVV10's value.", "in_r²SCAN+rVV10": {"geometry": {"about": "A bond here is a distance within 0.4 Å of the sum of two covalent radii, or 0.3 Å with H.", "binding": "Its N is bonded to 1 Zn of the surface; its In is bonded to 1 O of the surface. Within the adsorbate 1 In–N bond opened.", "bonds_to_the_surface": {"adsorbate N (which had bonds to 3 C and 1 In) to surface Zn (which had bonds to 3 O)": {"ang": [2.09], "bond_index_ICOBI": [0.23]}, "adsorbate In (which had bonds to 3 C and 1 N) to surface O (which had bonds to 3 Zn)": {"ang": [2.27], "bond_index_ICOBI": [0.42]}}, "height_of_its_lowest_N_over_the_outermost_O_ang": 2.08, "its_most_changed_bonds_free_and_adsorbed_ang": {"In–N": [[2.411, 4.918]], "In–C": [[2.183, 2.221], [2.184, 2.211], [2.203, 2.19]], "C–N": [[1.465, 1.479], [1.464, 1.476], [1.48, 1.487]]}, "largest_move_in_the_slab_but_for_H_ang": {"Zn": 0.42}, "shortest_distance_to_its_periodic_images_ang": 3.14}, "parts_of_the_energy_eV": {"straining_the_slab": 0.49, "straining_the_adsorbate": 1.12, "between_its_periodic_images_without_the_slab": -0.02, "joining_the_two_in_those_shapes": -4.0}, "rVV10's_term_within_the_whole_eV": -0.76, "bader_charges_e": {"net_on_the_adsorbate's_atoms": 0.11, "at_its_closest_bonds_before_and_after": {"adsorbate N (which had bonds to 3 C and 1 In)": [-1.07, -1.05], "surface Zn (which had bonds to 3 O)": [1.25, 1.27], "adsorbate In (which had bonds to 3 C and 1 N)": [1.26, 1.31], "surface O (which had bonds to 3 Zn)": [-1.24, -1.28]}}, "dipole_of_the_free_adsorbate_debye": 3.37, "shift_of_the_vacuum_level_on_adsorption_eV": -0.78, "other_relaxed_structures": [{"binding": "Its In is bonded to 1 O of the surface; 1 of its C is bonded to 1 Zn of the surface; its N is bonded to 1 Zn of the surface. Within the adsorbate 1 In–N bond opened.", "closest_bonds": ["adsorbate In (which had bonds to 3 C and 1 N) to surface O (which had bonds to 3 Zn), 2.18 Å", "adsorbate C (which had bonds to 3 H and 1 In) to surface Zn (which had bonds to 3 O), 2.09 Å"], "energy_from_the_same_zero_eV": -2.39}, {"binding": "Its In is bonded to 1 O and 1 Zn of the surface; its N is bonded to 1 Zn of the surface; 1 of its C is bonded to 1 Zn of the surface. Within the adsorbate 1 In–N bond opened.", "closest_bonds": ["adsorbate In (which had bonds to 3 C and 1 N) to surface Zn (which had bonds to 3 O), 2.69 Å", "adsorbate In (which had bonds to 3 C and 1 N) to surface O (which had bonds to 3 Zn), 2.22 Å"], "energy_from_the_same_zero_eV": -2.3}, {"binding": "It is split into C6H15InN (bonded to the surface's O) and CH3 (bonded to the surface's Zn). Within the adsorbate 1 In–C bond opened.", "energy_from_the_same_zero_eV": -2.04}], "structure": {"about": "In Å, from the slab's nearest atom, with z along the outward normal.", "cell_ang": [[12.903, 0.0, 0.0], [0.0, 10.392, 0.0], [0.0, 0.0, 30.0]], "adsorbate": ["In -3.34 -3.88 2.20", "C -5.23 -5.03 2.27", "H -5.40 -5.45 3.26", "H -5.20 -5.91 1.60", "H -6.07 -4.37 2.03", "C -1.61 -5.27 2.22", "H -1.46 -5.61 3.25", "H -1.75 -6.18 1.62", "H -0.70 -4.75 1.91", "C -3.26 -1.88 3.09", "C -2.29 -0.92 2.43", "C -0.85 -1.38 2.58", "N 0.19 -0.46 2.03", "C 0.17 0.83 2.75", "C 1.50 -1.10 2.25", "H -4.28 -1.48 3.03", "H -3.03 -1.96 4.16", "H -2.51 -0.88 1.35", "H -2.41 0.10 2.81", "H -0.63 -1.54 3.65", "H -0.71 -2.34 2.07", "H 1.00 1.44 2.39", "H 0.27 0.66 3.83", "H -0.74 1.38 2.53", "H 1.67 -1.28 3.32", "H 2.29 -0.43 1.89", "H 1.55 -2.05 1.71"], "nearest_atoms_of_the_slab": ["Zn 0.00 0.00 0.00", "Zn -3.19 0.20 -0.38", "O -3.22 -3.34 0.00", "Zn -6.42 -5.05 -0.25", "Zn 0.02 -5.08 -0.33", "O 0.01 -3.24 -0.04", "O -6.44 -3.20 -0.07", "O -1.59 -0.68 -0.98", "Zn 3.21 0.14 -0.43", "O -4.86 -5.86 -1.04", "Zn 1.62 -2.63 -0.91", "O 3.22 -3.25 -0.04", "Zn -3.19 -5.21 -0.45", "O 0.01 1.90 -0.09", "O -1.55 -5.89 -1.07", "O 1.59 -0.67 -1.00", "Zn -1.60 -2.64 -0.88", "Zn -1.55 -7.87 -0.91", "O -3.21 -8.37 -0.06", "Zn -4.85 -7.83 -0.88", "O 3.23 1.94 -0.03", "O -4.78 -0.68 -1.00", "O -6.43 -8.47 -0.04", "Zn 1.61 2.52 -0.87", "Zn -4.82 -2.64 -0.90", "O -8.02 -5.86 -0.96", "O 4.85 -0.67 -1.02", "O 1.63 -5.89 -0.99"]}}, "orbital_levels_from_the_vacuum_eV": {"about": "A thin slab's edges differ from a thick crystal's, and may be those of either face. An empty level within 1.2 eV of the vacuum is left out.", "r²SCAN+rVV10": {"clean_slab_over_the_whole_zone": {"highest_filled": -5.9, "lowest_empty": -4.64}, "free_adsorbate": {"highest_filled": -5.24}, "with_the_adsorbate_on_the_mesh": {"highest_filled": -5.14, "lowest_empty": -3.84, "shares_of_those_on_the_adsorbate": [0.0, 0.02]}}, "HSE06": {"clean_slab_over_the_whole_zone": {"highest_filled": -6.7, "lowest_empty": -4.16}, "free_adsorbate": {"highest_filled": -5.79}, "with_the_adsorbate_on_the_mesh": {"highest_filled": -6.01, "lowest_empty": -3.42, "shares_of_those_on_the_adsorbate": [0.0, 0.02]}}}, "notes_on_the_results": {"doubts": ["It counts as whole, but has 1 In–N bond stretched by over 18%, and so has gone part of the way to a reaction."]}, "runs_below": "They are those on the slab with its adsorbate, and any that ran out of memory. The references' had like inputs, and are left out with their warnings. The first steps were stopped after six on purpose, which the DFT code can call a failure.", "run_times": ["relaxations with a learned potential, and not DFT (155 atoms): 52 s on one shared H100.", "search for poses with the learned potential PET-MAD-S 1.6.0 and D3 (155 atoms): 2,078 s on 16 vCPUs (AMD EPYC).", "r²SCAN+rVV10 first steps from several poses in the DFT code, 3 runs (155 atoms): 247 to 693 s each on 8 vCPUs (AMD EPYC, Intel Xeon).", "r²SCAN+rVV10 relaxation, 4 runs (155 atoms): 308 to 493 s each on 8 vCPUs (AMD EPYC, Intel Xeon).", "run in the DFT code that needed more memory, 5 runs: 106 to 678 s each on 8 vCPUs (AMD EPYC, Intel Xeon).", "r²SCAN+rVV10 single point, 4 runs (155 atoms): 132 to 276 s each on 16 vCPUs (AMD EPYC, Intel Xeon).", "rev-vdW-DF2 and RPBE single points (155 atoms): 77 s on 8 vCPUs (Intel Xeon).", "HSE06 single point (155 atoms): 484 s on 8 vCPUs (AMD EPYC).", "ωB97M-V single point (155 atoms): 2,358 s on 16 vCPUs (Intel Xeon)."]}